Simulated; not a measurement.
{"formula": "Sr3GeO5", "space_group": "P4/ncc", "property": "point defect", "of": {"defect": "La on Sr's site", "site": ["Sr", "4c", 0.25, 0.25, 0.0114]}, "method": {"name": "r²SCAN supercell at one k-point, searched from several starting structures in PBEsol, corrected for its size, and set against HSE06's band edges", "program": "VASP 6.6.1, with our DFT code for the band edges and the permittivity, and pydefect 0.10.1 for the correction"}, "notes": ["Charges from +1 to −1 were calculated, in a supercell of 72 atoms whose images lie 10.0 Å apart. There, at one mean-value k-point, away from Γ, VASP relaxed twelve defect structures with PBEsol, and then, with r²SCAN, the best at each charge that the defect held. A relaxation stops, often at its first step in the second functional, once it is predicted to gain under 4 meV more in the first or 8 meV in the second, and that gain is counted. One that runs out of steps may have up to 50 meV left. The size correction (after Kumagai and Oba) uses a static permittivity of 11.0 to 14.0 by axis. Of two sites it is on the one that is lowest at a charge of +1, by 0.04 eV in PBEsol. Its other charges were started only there, and on another site its levels may differ.", "The remaining notes are on the crystal's structure and ground state.", "The gap in r²SCAN is typically 20 to 30% too narrow, by our tests."], "caution": "Some of these results are doubtful; see the notes after them.", "structure": {"origin_choice": 2, "cell": {"a": 7.074, "c": 11.116}, "sites": [["Sr", "4c", 0.25, 0.25, 0.0114], ["Sr", "8f", 0.0558, 0.9442, 0.25], ["Ge", "4b", 0.75, 0.25, 0], ["O", "4c", 0.25, 0.25, 0.2921], ["O", "16g", 0.0755, 0.663, 0.4023]], "relaxed_in": "r²SCAN", "starting_structure": "a calculated one from the Alexandria database"}, "values": {"host_band_gap_eV": 4.62, "stable_charges": null, "transition_levels": [{"charges": "+1/0", "above_valence_band_eV": null, "below_conduction_band_eV": null}, {"charges": "0/-1", "above_valence_band_eV": null, "below_conduction_band_eV": null}], "formation_energy_with_fermi_level_at_valence_band_top_eV": {"+1": -2.53, "0": null, "-1": 5.55}, "formation_energy_with_fermi_level_in_mid_gap_eV": -0.22, "growth_for_these_energies": {"favours_the_defect": "most", "chemical_potentials_from_elements_at_0_K_eV": {"La": -3.72, "Sr": -2.29}, "in_equilibrium_with": ["the phases into which the crystal would decompose, in its place", "elemental Ge", "solid SrO from the Materials Project", "solid Sr₂GeO₄ from the Materials Project", "solid La₂O₃ from the Materials Project"]}, "unpaired_electrons": {"+1": 0, "0": 1, "-1": 0}}, "ground_state": {"method": "r²SCAN", "program": "our DFT code", "energy_above_hull_meV_per_atom": 6, "magnetic_order": "none"}, "notes_on_the_results": {"notes": ["Aligned by the mean electrostatic potential, HSE06's valence-band top lies 0.75 eV below r²SCAN's, and its conduction-band bottom 0.21 eV above r²SCAN's, whose gap is 3.67 eV with the supercell's settings. Unless it is said below, a deep level stays put while those edges move, so its depth changes by that edge's shift.", "The charges' crossing (+1/−1) lies 4.04 eV above the valence-band top.", "At a charge of +1, it has 5 O at 2.23 to 2.49 Å, where Sr had 5 O at 2.44 to 2.57 Å. At a charge of −1, it has 6 O at 2.22 to 2.69 Å, where Sr had 5 O at 2.44 to 2.57 Å, and one O atom has moved 0.8 Å off its site. At a charge of 0 the defect has the localised electron. 31% of its orbital is on one Ge, with 51% in all on three O nearby. The Ge's 4 bonds to O, of 1.77 Å, lengthen by between 0.06 and 0.15 Å. The Ge moves 0.33 Å relative to those neighbours.", "These energies put the crystal 6 meV per atom above its competing phases of other formulas, which is within the functional's error, so it is taken as level with them, which narrows the chemical potentials' range or fixes them.", "The following capture's numbers are only for information, and aren't settled, since the energy of one of its two charges isn't. At a charge of 0 the defect can capture a hole from the valence-band top, which frees 3.77 eV. The atoms then move, by 5.7 amu^½ Å in mass-weighted distance, and give 2.28 eV to phonons, so the emission peaks at 1.50 eV. Of that relaxation, 0.38 eV is the correction for the cell's size, mostly for the ions' polarisation beyond it. The motion and its forces are only those within the cell. By the forces that set off that motion, the phonons' mean energy is 47 meV, and so the Huang–Rhys factor is 49. That makes the band 0.77 eV wide at half its height in the cold, and 0.91 eV at 300 K. The two states' parabolas cross 0.25 eV up, which is the classical barrier to capture without light. Any error in HSE06's gap passes into these energies.", "Where La has a partly filled d or f shell, its levels are less sure, since r²SCAN misplaces such a shell. At a charge of −1 the extra electrons spread widely from each of the search's usual starting structures that settled in PBEsol, whose conduction band lies too low. So four distorted starting structures were relaxed again at a k-point where that band lies 0.88 eV higher. The lowest structure that kept those electrons localised was relaxed in r²SCAN at the usual k-point, and kept them there too.", "At a charge of 0 the electron is loosely trapped. In our tests such ones came out up to 1.1 eV deeper than in HSE06, so that charge's energy and levels aren't settled.", "These numbers aren't settled, and are only for information. The charges that came out stable are +1, 0 and −1. With the Fermi level at the valence-band top, the formation energy came out at 1.25 eV at a charge of 0. A localised carrier's energy is from an orbital of the distorted cell without it, and moves with its band edge from r²SCAN to HSE06. Counted from the valence-band top, the runs put the level (+1/0) at 3.77 eV and the level (0/−1) at 4.30 eV.", "O₂ is taken as no richer than at 1000 K and 1 bar, and all else is at 0 K. With the Fermi level less than 2.53 eV above the valence-band top its energy is below zero, so it would form until it had pushed the Fermi level back.", "Only the nearest neighbours are listed, so longer bonds may be left out. HSE06 often makes so wide a gap too narrow, by a few tenths of an eV or, in the widest, by over 2 eV, so levels may lie further from one edge or both than is given, and one just inside the true gap may be missed. The edges' error also passes into the formation energies of charged states, and of those with a shallow or localised carrier."], "on_the_method": {"known_error": "Twenty donors' levels were 0.15 eV from measured ones on average, but the seven deeper than 0.1 eV were 0.4 off and the worst 1.4; formation energies were 0.5 eV off for Schottky and Frenkel pairs, nearly all in halides, and a like calculation of neutral oxygen vacancies was 0.8 eV off."}}, "run_times": {"this_property": ["Our DFT code, r²SCAN single point (36 atoms, 16 k-points): 12 s on 4 vCPUs (Intel Xeon).", "Our DFT code, HSE06 single point with band energies (36 atoms, 18 k-points, bands at 1 k-point): 2.5 min on 16 vCPUs (Intel Xeon).", "Our DFT code, r²SCAN single point with band energies (36 atoms, 32 k-points, bands at 4 k-points): 21 s on 4 vCPUs (Intel Xeon).", "Our DFT code, r²SCAN DFPT Γ-point phonons, permittivity and Born charges with their ground state (36 atoms, 16 k-points, further k-points of its own for the field's response): 1.8 min on 16 vCPUs (AMD EPYC).", "pydefect, finite-size charge corrections, 19 runs: 2 to 6 s each on 4 vCPUs, summing to 59 s.", "Its runs, timed or not, include those on the perfect crystal, and any on an element, but not those behind its hull of competing phases."]}}